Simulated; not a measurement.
{"series": "on several surfaces: ZnMe₂ binds at X–H and loses Me as CH₄", "what_changes": "the surface", "about": "These values are gathered from the members' own records, and the series may have further members that aren't given here. A pair of members is compared in the methods that have both. The methods disagree on it if two put it in opposite orders, each by more than any stated margin, and it's otherwise too close to tell if one is within that margin. Signs are counted likewise. A percentage is null where the mean size is within the margin. Agreement between methods doesn't show that they're right.", "quantities": [{"quantity": "the barrier from the lowest earlier minimum on the surface to the saddle, in eV", "methods_and_checks": [{"for": ["Si(100)-(2×1), with one H on each dimer atom"], "about": "Plane-wave PAW DFT on slabs in VASP 6.6.1, with no zero-point terms. A learned potential proposed the structures, r²SCAN+rVV10 converged them, and any other method is a single point on those. This sort of step hasn't been checked against measurements. Where 17 of our saddles' energies from the gas were set against experiments, mostly for small molecules on silicon and metals, r²SCAN+rVV10 was off by 0.38 eV on average (70% of their mean size), and too low in 16. On the same structures the error was 0.30 eV (55%) in rev-vdW-DF2, 0.28 eV (51%) in RPBE. These checks, and any counts of repeated searches, are from calculations in our DFT code, another code. On our DFT code's structures for 81 cases, VASP's barriers and energies differed from that code's by a mean 0.016 eV in r²SCAN+rVV10 (1.4% of their mean size), by 0.009 eV or less in HSE06-D3(BJ) and RPBE (under 1%), and by 0.031 eV in rev-vdW-DF2 (3%). In the 38 quickest of 64 cases that were repeated whole, r²SCAN+rVV10's values differed by a median 0.013 eV (1%). But three of those searches ended with another path or site, and had values up to fourfold, or 1.5 eV, apart. RPBE has no dispersion term, so can put a state that dispersion binds, as it does a large adsorbed molecule, far too high. The methods' agreement is therefore also counted without it. A value “on a cluster” is a hybrid's on the slab, corrected to the named method on a cluster that is cut from it, and so isn't independent of that hybrid's."}, {"for": ["amorphous InGaZnO₄ with 6.9 OH per nm²", "hydroxylated monoclinic HfO₂(-111), with 2.3 terminal OH and 2.3 bridging OH per nm²", "hydroxylated α-Al₂O₃(0001), with 15.3 bridging OH per nm²"], "about": "Plane-wave PAW DFT on slabs in VASP 6.6.1, with no zero-point terms. A learned potential proposed the structures, r²SCAN+rVV10 converged them, and any other method is a single point on those. This sort of step missed our check against measurements. Against 4 measured apparent activation energies, of silanes with silica's OH and of water with Al–CH₃, with zero-point terms added, r²SCAN+rVV10 was off by 0.27 eV on average (31% of their mean size), and too low in 2. On the same structures the error was 0.26 eV (30%) in HSE06-D3(BJ), 0.28 eV (33%) in rev-vdW-DF2, 0.48 eV (56%) in RPBE. Of 5 differences over 0.3 eV between those cases, r²SCAN+rVV10 had the right sign in 3, and was off by 0.45 eV (55%) on average. One reference was measured in supercritical CO₂, and one is our slope through two measured rates. No barrier of a metal precursor, or on a nitride, was checked. As a rough test of energies, one molecule's ligand exchanges in r²SCAN+rVV10 released this share of a whole cycle's measured heat, which includes the film's condensation: 72% for Al₂O₃. These checks, and any counts of repeated searches, are from calculations in our DFT code, another code. On our DFT code's structures for 81 cases, VASP's barriers and energies differed from that code's by a mean 0.016 eV in r²SCAN+rVV10 (1.4% of their mean size), by 0.009 eV or less in HSE06-D3(BJ) and RPBE (under 1%), and by 0.031 eV in rev-vdW-DF2 (3%). In the 38 quickest of 64 cases that were repeated whole, r²SCAN+rVV10's values differed by a median 0.013 eV (1%). But three of those searches ended with another path or site, and had values up to fourfold, or 1.5 eV, apart. RPBE has no dispersion term, so can put a state that dispersion binds, as it does a large adsorbed molecule, far too high. The methods' agreement is therefore also counted without it."}, {"for": ["α-cristobalite SiO₂(101) with 4.9 single silanols per nm²", "β-Si₃N₄(0001) with 6.0 NH₂ and 6.0 NH per nm²"], "about": "Plane-wave PAW DFT on slabs in VASP 6.6.1, with no zero-point terms. A learned potential proposed the structures, r²SCAN+rVV10 converged them, and any other method is a single point on those. This sort of step missed our check against measurements. Against 4 measured apparent activation energies, of silanes with silica's OH and of water with Al–CH₃, with zero-point terms added, r²SCAN+rVV10 was off by 0.27 eV on average (31% of their mean size), and too low in 2. On the same structures the error was 0.26 eV (30%) in HSE06-D3(BJ), 0.28 eV (33%) in rev-vdW-DF2, 0.48 eV (56%) in RPBE. Of 5 differences over 0.3 eV between those cases, r²SCAN+rVV10 had the right sign in 3, and was off by 0.45 eV (55%) on average. One reference was measured in supercritical CO₂, and one is our slope through two measured rates. No barrier of a metal precursor, or on a nitride, was checked. As a rough test of energies, one molecule's ligand exchanges in r²SCAN+rVV10 released this share of a whole cycle's measured heat, which includes the film's condensation: 72% for Al₂O₃. These checks, and any counts of repeated searches, are from calculations in our DFT code, another code. On our DFT code's structures for 81 cases, VASP's barriers and energies differed from that code's by a mean 0.016 eV in r²SCAN+rVV10 (1.4% of their mean size), by 0.009 eV or less in HSE06-D3(BJ) and RPBE (under 1%), and by 0.031 eV in rev-vdW-DF2 (3%). In the 38 quickest of 64 cases that were repeated whole, r²SCAN+rVV10's values differed by a median 0.013 eV (1%). But three of those searches ended with another path or site, and had values up to fourfold, or 1.5 eV, apart. RPBE has no dispersion term, so can put a state that dispersion binds, as it does a large adsorbed molecule, far too high. The methods' agreement is therefore also counted without it. A value “on a cluster” is a hybrid's on the slab, corrected to the named method on a cluster that is cut from it, and so isn't independent of that hybrid's."}], "members": [{"member": "Si(100)-(2×1), with one H on each dimer atom", "r²SCAN+rVV10": 1.4, "CCSD(T) on a cluster": 1.68, "HSE06-D3(BJ)": 1.48, "rev-vdW-DF2": 1.39, "RPBE": 1.22, "ωB97M-V on a cluster": 1.76}, {"member": "amorphous InGaZnO₄ with 6.9 OH per nm²", "note": "It lies at whichever site of one amorphous patch its own search chose, so a difference from another member can be that of their sites.", "r²SCAN+rVV10": 0.62, "HSE06-D3(BJ)": 0.64, "rev-vdW-DF2": 0.56, "RPBE": 0.56}, {"member": "hydroxylated monoclinic HfO₂(-111), with 2.3 terminal OH and 2.3 bridging OH per nm²", "r²SCAN+rVV10": 0.94, "HSE06-D3(BJ)": 1.05, "rev-vdW-DF2": 0.85, "RPBE": 0.79}, {"member": "hydroxylated α-Al₂O₃(0001), with 15.3 bridging OH per nm²", "r²SCAN+rVV10": 0.76, "HSE06-D3(BJ)": 0.81, "rev-vdW-DF2": 0.75, "RPBE": 0.83}, {"member": "α-cristobalite SiO₂(101) with 4.9 single silanols per nm²", "r²SCAN+rVV10": 0.57, "CCSD(T) on a cluster": 0.66, "HSE06-D3(BJ)": 0.65, "rev-vdW-DF2": 0.6, "RPBE": 0.75, "ωB97M-V on a cluster": 0.74}, {"member": "β-Si₃N₄(0001) with 6.0 NH₂ and 6.0 NH per nm²", "r²SCAN+rVV10": 1.27, "CCSD(T) on a cluster": 1.39, "HSE06-D3(BJ)": 1.36, "rev-vdW-DF2": 1.31, "RPBE": 1.43, "ωB97M-V on a cluster": 1.48}], "agreement": {"margin": 0.03, "all methods but CCSD(T) on a cluster and RPBE and ωB97M-V on a cluster": {"on_each_member's_sign": {"agree": 6, "disagree": 0}, "on_each_pair's_order": {"agree": 14, "disagree": 1}}, "all methods": {"on_each_member's_sign": {"agree": 6, "disagree": 0}, "on_each_pair's_order": {"agree": 12, "disagree": 3}}, "HSE06-D3(BJ) against r²SCAN+rVV10": {"on_each_member's_sign": {"agree": 6, "disagree": 0}, "on_each_pair's_order": {"agree": 14, "disagree": 0, "too_close_to_tell": 1}, "mean_difference": 0.0717, "mean_absolute_difference_as_percent_of_the_mean_size": 7.7, "mean_absolute_difference_in_changes_between_members_as_percent_of_their_mean_size": 9.1}, "rev-vdW-DF2 against r²SCAN+rVV10": {"on_each_member's_sign": {"agree": 6, "disagree": 0}, "on_each_pair's_order": {"agree": 14, "disagree": 1}, "mean_difference": -0.0167, "mean_absolute_difference_as_percent_of_the_mean_size": 4.3, "mean_absolute_difference_in_changes_between_members_as_percent_of_their_mean_size": 14.6}, "RPBE against r²SCAN+rVV10": {"on_each_member's_sign": {"agree": 6, "disagree": 0}, "on_each_pair's_order": {"agree": 12, "disagree": 3}, "mean_difference": 0.00333, "mean_absolute_difference_as_percent_of_the_mean_size": 14.4, "mean_absolute_difference_in_changes_between_members_as_percent_of_their_mean_size": 45.5}, "CCSD(T) on a cluster against r²SCAN+rVV10": {"on_each_member's_sign": {"agree": 3, "disagree": 0}, "on_each_pair's_order": {"agree": 3, "disagree": 0}, "mean_difference": 0.163, "mean_absolute_difference_as_percent_of_the_mean_size": 15.1, "mean_absolute_difference_in_changes_between_members_as_percent_of_their_mean_size": 22.9}, "ωB97M-V on a cluster against r²SCAN+rVV10": {"on_each_member's_sign": {"agree": 3, "disagree": 0}, "on_each_pair's_order": {"agree": 3, "disagree": 0}, "mean_difference": 0.247, "mean_absolute_difference_as_percent_of_the_mean_size": 22.8, "mean_absolute_difference_in_changes_between_members_as_percent_of_their_mean_size": 22.9}}}, {"quantity": "the largest rise on the whole way from the reactants to the products, any desorption included, in eV", "methods_and_checks": [{"for": ["Si(100)-(2×1), with one H on each dimer atom"], "about": "Plane-wave PAW DFT on slabs in VASP 6.6.1, with no zero-point terms. A learned potential proposed the structures, r²SCAN+rVV10 converged them, and any other method is a single point on those. This sort of step hasn't been checked against measurements. Where 17 of our saddles' energies from the gas were set against experiments, mostly for small molecules on silicon and metals, r²SCAN+rVV10 was off by 0.38 eV on average (70% of their mean size), and too low in 16. On the same structures the error was 0.30 eV (55%) in rev-vdW-DF2, 0.28 eV (51%) in RPBE. These checks, and any counts of repeated searches, are from calculations in our DFT code, another code. On our DFT code's structures for 81 cases, VASP's barriers and energies differed from that code's by a mean 0.016 eV in r²SCAN+rVV10 (1.4% of their mean size), by 0.009 eV or less in HSE06-D3(BJ) and RPBE (under 1%), and by 0.031 eV in rev-vdW-DF2 (3%). In the 38 quickest of 64 cases that were repeated whole, r²SCAN+rVV10's values differed by a median 0.013 eV (1%). But three of those searches ended with another path or site, and had values up to fourfold, or 1.5 eV, apart. RPBE has no dispersion term, so can put a state that dispersion binds, as it does a large adsorbed molecule, far too high. The methods' agreement is therefore also counted without it. A value “on a cluster” is a hybrid's on the slab, corrected to the named method on a cluster that is cut from it, and so isn't independent of that hybrid's."}, {"for": ["amorphous InGaZnO₄ with 6.9 OH per nm²", "hydroxylated monoclinic HfO₂(-111), with 2.3 terminal OH and 2.3 bridging OH per nm²", "hydroxylated α-Al₂O₃(0001), with 15.3 bridging OH per nm²"], "about": "Plane-wave PAW DFT on slabs in VASP 6.6.1, with no zero-point terms. A learned potential proposed the structures, r²SCAN+rVV10 converged them, and any other method is a single point on those. This sort of step missed our check against measurements. Against 4 measured apparent activation energies, of silanes with silica's OH and of water with Al–CH₃, with zero-point terms added, r²SCAN+rVV10 was off by 0.27 eV on average (31% of their mean size), and too low in 2. On the same structures the error was 0.26 eV (30%) in HSE06-D3(BJ), 0.28 eV (33%) in rev-vdW-DF2, 0.48 eV (56%) in RPBE. Of 5 differences over 0.3 eV between those cases, r²SCAN+rVV10 had the right sign in 3, and was off by 0.45 eV (55%) on average. One reference was measured in supercritical CO₂, and one is our slope through two measured rates. No barrier of a metal precursor, or on a nitride, was checked. As a rough test of energies, one molecule's ligand exchanges in r²SCAN+rVV10 released this share of a whole cycle's measured heat, which includes the film's condensation: 72% for Al₂O₃. These checks, and any counts of repeated searches, are from calculations in our DFT code, another code. On our DFT code's structures for 81 cases, VASP's barriers and energies differed from that code's by a mean 0.016 eV in r²SCAN+rVV10 (1.4% of their mean size), by 0.009 eV or less in HSE06-D3(BJ) and RPBE (under 1%), and by 0.031 eV in rev-vdW-DF2 (3%). In the 38 quickest of 64 cases that were repeated whole, r²SCAN+rVV10's values differed by a median 0.013 eV (1%). But three of those searches ended with another path or site, and had values up to fourfold, or 1.5 eV, apart. RPBE has no dispersion term, so can put a state that dispersion binds, as it does a large adsorbed molecule, far too high. The methods' agreement is therefore also counted without it."}, {"for": ["α-cristobalite SiO₂(101) with 4.9 single silanols per nm²", "β-Si₃N₄(0001) with 6.0 NH₂ and 6.0 NH per nm²"], "about": "Plane-wave PAW DFT on slabs in VASP 6.6.1, with no zero-point terms. A learned potential proposed the structures, r²SCAN+rVV10 converged them, and any other method is a single point on those. This sort of step missed our check against measurements. Against 4 measured apparent activation energies, of silanes with silica's OH and of water with Al–CH₃, with zero-point terms added, r²SCAN+rVV10 was off by 0.27 eV on average (31% of their mean size), and too low in 2. On the same structures the error was 0.26 eV (30%) in HSE06-D3(BJ), 0.28 eV (33%) in rev-vdW-DF2, 0.48 eV (56%) in RPBE. Of 5 differences over 0.3 eV between those cases, r²SCAN+rVV10 had the right sign in 3, and was off by 0.45 eV (55%) on average. One reference was measured in supercritical CO₂, and one is our slope through two measured rates. No barrier of a metal precursor, or on a nitride, was checked. As a rough test of energies, one molecule's ligand exchanges in r²SCAN+rVV10 released this share of a whole cycle's measured heat, which includes the film's condensation: 72% for Al₂O₃. These checks, and any counts of repeated searches, are from calculations in our DFT code, another code. On our DFT code's structures for 81 cases, VASP's barriers and energies differed from that code's by a mean 0.016 eV in r²SCAN+rVV10 (1.4% of their mean size), by 0.009 eV or less in HSE06-D3(BJ) and RPBE (under 1%), and by 0.031 eV in rev-vdW-DF2 (3%). In the 38 quickest of 64 cases that were repeated whole, r²SCAN+rVV10's values differed by a median 0.013 eV (1%). But three of those searches ended with another path or site, and had values up to fourfold, or 1.5 eV, apart. RPBE has no dispersion term, so can put a state that dispersion binds, as it does a large adsorbed molecule, far too high. The methods' agreement is therefore also counted without it. A value “on a cluster” is a hybrid's on the slab, corrected to the named method on a cluster that is cut from it, and so isn't independent of that hybrid's."}], "members": [{"member": "Si(100)-(2×1), with one H on each dimer atom", "r²SCAN+rVV10": 1.4, "CCSD(T) on a cluster": 1.68, "HSE06-D3(BJ)": 1.48, "rev-vdW-DF2": 1.39, "RPBE": 1.58, "ωB97M-V on a cluster": 1.76}, {"member": "amorphous InGaZnO₄ with 6.9 OH per nm²", "note": "It lies at whichever site of one amorphous patch its own search chose, so a difference from another member can be that of their sites.", "r²SCAN+rVV10": 0.62, "HSE06-D3(BJ)": 0.64, "rev-vdW-DF2": 0.56, "RPBE": 0.82}, {"member": "hydroxylated monoclinic HfO₂(-111), with 2.3 terminal OH and 2.3 bridging OH per nm²", "r²SCAN+rVV10": 0.94, "HSE06-D3(BJ)": 1.05, "rev-vdW-DF2": 0.85, "RPBE": 1.13}, {"member": "hydroxylated α-Al₂O₃(0001), with 15.3 bridging OH per nm²", "r²SCAN+rVV10": 0.76, "HSE06-D3(BJ)": 0.81, "rev-vdW-DF2": 0.75, "RPBE": 1.18}, {"member": "α-cristobalite SiO₂(101) with 4.9 single silanols per nm²", "r²SCAN+rVV10": 0.57, "CCSD(T) on a cluster": 0.66, "HSE06-D3(BJ)": 0.65, "rev-vdW-DF2": 0.6, "RPBE": 0.96, "ωB97M-V on a cluster": 0.74}, {"member": "β-Si₃N₄(0001) with 6.0 NH₂ and 6.0 NH per nm²", "r²SCAN+rVV10": 1.27, "CCSD(T) on a cluster": 1.39, "HSE06-D3(BJ)": 1.36, "rev-vdW-DF2": 1.31, "RPBE": 1.64, "ωB97M-V on a cluster": 1.48}], "agreement": {"margin": 0.03, "all methods but CCSD(T) on a cluster and RPBE and ωB97M-V on a cluster": {"on_each_member's_sign": {"agree": 6, "disagree": 0}, "on_each_pair's_order": {"agree": 14, "disagree": 1}}, "all methods": {"on_each_member's_sign": {"agree": 6, "disagree": 0}, "on_each_pair's_order": {"agree": 12, "disagree": 3}}, "HSE06-D3(BJ) against r²SCAN+rVV10": {"on_each_member's_sign": {"agree": 6, "disagree": 0}, "on_each_pair's_order": {"agree": 14, "disagree": 0, "too_close_to_tell": 1}, "mean_difference": 0.0717, "mean_absolute_difference_as_percent_of_the_mean_size": 7.7, "mean_absolute_difference_in_changes_between_members_as_percent_of_their_mean_size": 9.1}, "rev-vdW-DF2 against r²SCAN+rVV10": {"on_each_member's_sign": {"agree": 6, "disagree": 0}, "on_each_pair's_order": {"agree": 14, "disagree": 1}, "mean_difference": -0.0167, "mean_absolute_difference_as_percent_of_the_mean_size": 4.3, "mean_absolute_difference_in_changes_between_members_as_percent_of_their_mean_size": 14.6}, "RPBE against r²SCAN+rVV10": {"on_each_member's_sign": {"agree": 6, "disagree": 0}, "on_each_pair's_order": {"agree": 12, "disagree": 3}, "mean_difference": 0.292, "mean_absolute_difference_as_percent_of_the_mean_size": 31.5, "mean_absolute_difference_in_changes_between_members_as_percent_of_their_mean_size": 31.4}, "CCSD(T) on a cluster against r²SCAN+rVV10": {"on_each_member's_sign": {"agree": 3, "disagree": 0}, "on_each_pair's_order": {"agree": 3, "disagree": 0}, "mean_difference": 0.163, "mean_absolute_difference_as_percent_of_the_mean_size": 15.1, "mean_absolute_difference_in_changes_between_members_as_percent_of_their_mean_size": 22.9}, "ωB97M-V on a cluster against r²SCAN+rVV10": {"on_each_member's_sign": {"agree": 3, "disagree": 0}, "on_each_pair's_order": {"agree": 3, "disagree": 0}, "mean_difference": 0.247, "mean_absolute_difference_as_percent_of_the_mean_size": 22.8, "mean_absolute_difference_in_changes_between_members_as_percent_of_their_mean_size": 22.9}}}, {"quantity": "the saddle's energy from the gas, in eV", "methods_and_checks": [{"for": ["Si(100)-(2×1), with one H on each dimer atom"], "about": "Plane-wave PAW DFT on slabs in VASP 6.6.1, with no zero-point terms. A learned potential proposed the structures, r²SCAN+rVV10 converged them, and any other method is a single point on those. This sort of step hasn't been checked against measurements. Where 17 of our saddles' energies from the gas were set against experiments, mostly for small molecules on silicon and metals, r²SCAN+rVV10 was off by 0.38 eV on average (70% of their mean size), and too low in 16. On the same structures the error was 0.30 eV (55%) in rev-vdW-DF2, 0.28 eV (51%) in RPBE. These checks, and any counts of repeated searches, are from calculations in our DFT code, another code. On our DFT code's structures for 81 cases, VASP's barriers and energies differed from that code's by a mean 0.016 eV in r²SCAN+rVV10 (1.4% of their mean size), by 0.009 eV or less in HSE06-D3(BJ) and RPBE (under 1%), and by 0.031 eV in rev-vdW-DF2 (3%). In the 38 quickest of 64 cases that were repeated whole, r²SCAN+rVV10's values differed by a median 0.013 eV (1%). But three of those searches ended with another path or site, and had values up to fourfold, or 1.5 eV, apart. RPBE has no dispersion term, so can put a state that dispersion binds, as it does a large adsorbed molecule, far too high. The methods' agreement is therefore also counted without it. A value “on a cluster” is a hybrid's on the slab, corrected to the named method on a cluster that is cut from it, and so isn't independent of that hybrid's."}, {"for": ["amorphous InGaZnO₄ with 6.9 OH per nm²", "hydroxylated monoclinic HfO₂(-111), with 2.3 terminal OH and 2.3 bridging OH per nm²", "hydroxylated α-Al₂O₃(0001), with 15.3 bridging OH per nm²"], "about": "Plane-wave PAW DFT on slabs in VASP 6.6.1, with no zero-point terms. A learned potential proposed the structures, r²SCAN+rVV10 converged them, and any other method is a single point on those. This sort of step missed our check against measurements. Against 4 measured apparent activation energies, of silanes with silica's OH and of water with Al–CH₃, with zero-point terms added, r²SCAN+rVV10 was off by 0.27 eV on average (31% of their mean size), and too low in 2. On the same structures the error was 0.26 eV (30%) in HSE06-D3(BJ), 0.28 eV (33%) in rev-vdW-DF2, 0.48 eV (56%) in RPBE. Of 5 differences over 0.3 eV between those cases, r²SCAN+rVV10 had the right sign in 3, and was off by 0.45 eV (55%) on average. One reference was measured in supercritical CO₂, and one is our slope through two measured rates. No barrier of a metal precursor, or on a nitride, was checked. As a rough test of energies, one molecule's ligand exchanges in r²SCAN+rVV10 released this share of a whole cycle's measured heat, which includes the film's condensation: 72% for Al₂O₃. These checks, and any counts of repeated searches, are from calculations in our DFT code, another code. On our DFT code's structures for 81 cases, VASP's barriers and energies differed from that code's by a mean 0.016 eV in r²SCAN+rVV10 (1.4% of their mean size), by 0.009 eV or less in HSE06-D3(BJ) and RPBE (under 1%), and by 0.031 eV in rev-vdW-DF2 (3%). In the 38 quickest of 64 cases that were repeated whole, r²SCAN+rVV10's values differed by a median 0.013 eV (1%). But three of those searches ended with another path or site, and had values up to fourfold, or 1.5 eV, apart. RPBE has no dispersion term, so can put a state that dispersion binds, as it does a large adsorbed molecule, far too high. The methods' agreement is therefore also counted without it."}, {"for": ["α-cristobalite SiO₂(101) with 4.9 single silanols per nm²", "β-Si₃N₄(0001) with 6.0 NH₂ and 6.0 NH per nm²"], "about": "Plane-wave PAW DFT on slabs in VASP 6.6.1, with no zero-point terms. A learned potential proposed the structures, r²SCAN+rVV10 converged them, and any other method is a single point on those. This sort of step missed our check against measurements. Against 4 measured apparent activation energies, of silanes with silica's OH and of water with Al–CH₃, with zero-point terms added, r²SCAN+rVV10 was off by 0.27 eV on average (31% of their mean size), and too low in 2. On the same structures the error was 0.26 eV (30%) in HSE06-D3(BJ), 0.28 eV (33%) in rev-vdW-DF2, 0.48 eV (56%) in RPBE. Of 5 differences over 0.3 eV between those cases, r²SCAN+rVV10 had the right sign in 3, and was off by 0.45 eV (55%) on average. One reference was measured in supercritical CO₂, and one is our slope through two measured rates. No barrier of a metal precursor, or on a nitride, was checked. As a rough test of energies, one molecule's ligand exchanges in r²SCAN+rVV10 released this share of a whole cycle's measured heat, which includes the film's condensation: 72% for Al₂O₃. These checks, and any counts of repeated searches, are from calculations in our DFT code, another code. On our DFT code's structures for 81 cases, VASP's barriers and energies differed from that code's by a mean 0.016 eV in r²SCAN+rVV10 (1.4% of their mean size), by 0.009 eV or less in HSE06-D3(BJ) and RPBE (under 1%), and by 0.031 eV in rev-vdW-DF2 (3%). In the 38 quickest of 64 cases that were repeated whole, r²SCAN+rVV10's values differed by a median 0.013 eV (1%). But three of those searches ended with another path or site, and had values up to fourfold, or 1.5 eV, apart. RPBE has no dispersion term, so can put a state that dispersion binds, as it does a large adsorbed molecule, far too high. The methods' agreement is therefore also counted without it. A value “on a cluster” is a hybrid's on the slab, corrected to the named method on a cluster that is cut from it, and so isn't independent of that hybrid's."}], "members": [{"member": "Si(100)-(2×1), with one H on each dimer atom", "r²SCAN+rVV10": 0.99, "CCSD(T) on a cluster": 1.22, "HSE06-D3(BJ)": 1.0, "rev-vdW-DF2": 1.04, "RPBE": 1.58, "ωB97M-V on a cluster": 1.32}, {"member": "amorphous InGaZnO₄ with 6.9 OH per nm²", "note": "It lies at whichever site of one amorphous patch its own search chose, so a difference from another member can be that of their sites.", "r²SCAN+rVV10": -0.41, "HSE06-D3(BJ)": -0.34, "rev-vdW-DF2": -0.16, "RPBE": 0.82}, {"member": "hydroxylated monoclinic HfO₂(-111), with 2.3 terminal OH and 2.3 bridging OH per nm²", "r²SCAN+rVV10": -0.45, "HSE06-D3(BJ)": -0.4, "rev-vdW-DF2": -0.05, "RPBE": 1.13}, {"member": "hydroxylated α-Al₂O₃(0001), with 15.3 bridging OH per nm²", "r²SCAN+rVV10": -0.01, "HSE06-D3(BJ)": 0.01, "rev-vdW-DF2": 0.22, "RPBE": 1.18}, {"member": "α-cristobalite SiO₂(101) with 4.9 single silanols per nm²", "r²SCAN+rVV10": -0.01, "CCSD(T) on a cluster": 0.05, "HSE06-D3(BJ)": 0.11, "rev-vdW-DF2": 0.21, "RPBE": 0.96, "ωB97M-V on a cluster": 0.18}, {"member": "β-Si₃N₄(0001) with 6.0 NH₂ and 6.0 NH per nm²", "r²SCAN+rVV10": 0.67, "CCSD(T) on a cluster": 0.7, "HSE06-D3(BJ)": 0.73, "rev-vdW-DF2": 0.89, "RPBE": 1.64, "ωB97M-V on a cluster": 0.87}], "agreement": {"margin": 0.03, "all methods but CCSD(T) on a cluster and RPBE and ωB97M-V on a cluster": {"on_each_member's_sign": {"agree": 4, "disagree": 0, "too_close_to_tell": 2}, "on_each_pair's_order": {"agree": 13, "disagree": 1, "too_close_to_tell": 1}}, "all methods": {"on_each_member's_sign": {"agree": 2, "disagree": 2, "too_close_to_tell": 2}, "on_each_pair's_order": {"agree": 11, "disagree": 4}}, "HSE06-D3(BJ) against r²SCAN+rVV10": {"on_each_member's_sign": {"agree": 4, "disagree": 0, "too_close_to_tell": 2}, "on_each_pair's_order": {"agree": 14, "disagree": 0, "too_close_to_tell": 1}, "mean_difference": 0.055, "mean_absolute_difference_as_percent_of_the_mean_size": 13.0, "mean_absolute_difference_in_changes_between_members_as_percent_of_their_mean_size": 6.8}, "rev-vdW-DF2 against r²SCAN+rVV10": {"on_each_member's_sign": {"agree": 4, "disagree": 0, "too_close_to_tell": 2}, "on_each_pair's_order": {"agree": 13, "disagree": 1, "too_close_to_tell": 1}, "mean_difference": 0.228, "mean_absolute_difference_as_percent_of_the_mean_size": 53.9, "mean_absolute_difference_in_changes_between_members_as_percent_of_their_mean_size": 17.7}, "RPBE against r²SCAN+rVV10": {"on_each_member's_sign": {"agree": 2, "disagree": 2, "too_close_to_tell": 2}, "on_each_pair's_order": {"agree": 11, "disagree": 3, "too_close_to_tell": 1}, "mean_difference": 1.09, "mean_absolute_difference_as_percent_of_the_mean_size": 257.1, "mean_absolute_difference_in_changes_between_members_as_percent_of_their_mean_size": 57.0}, "CCSD(T) on a cluster against r²SCAN+rVV10": {"on_each_member's_sign": {"agree": 2, "disagree": 0, "too_close_to_tell": 1}, "on_each_pair's_order": {"agree": 3, "disagree": 0}, "mean_difference": 0.107, "mean_absolute_difference_as_percent_of_the_mean_size": 19.2, "mean_absolute_difference_in_changes_between_members_as_percent_of_their_mean_size": 20.0}, "ωB97M-V on a cluster against r²SCAN+rVV10": {"on_each_member's_sign": {"agree": 2, "disagree": 0, "too_close_to_tell": 1}, "on_each_pair's_order": {"agree": 3, "disagree": 0}, "mean_difference": 0.24, "mean_absolute_difference_as_percent_of_the_mean_size": 43.1, "mean_absolute_difference_in_changes_between_members_as_percent_of_their_mean_size": 14.0}}}, {"quantity": "the adsorption energy, in eV", "methods_and_checks": [{"for": ["Si(100)-(2×1), with one H on each dimer atom"], "about": "Plane-wave PAW DFT on slabs in VASP 6.6.1, with no zero-point terms. A learned potential proposed the structures, r²SCAN+rVV10 converged them, and any other method is a single point on those. This sort of step hasn't been checked against measurements. Where 17 of our saddles' energies from the gas were set against experiments, mostly for small molecules on silicon and metals, r²SCAN+rVV10 was off by 0.38 eV on average (70% of their mean size), and too low in 16. On the same structures the error was 0.30 eV (55%) in rev-vdW-DF2, 0.28 eV (51%) in RPBE. These checks, and any counts of repeated searches, are from calculations in our DFT code, another code. On our DFT code's structures for 81 cases, VASP's barriers and energies differed from that code's by a mean 0.016 eV in r²SCAN+rVV10 (1.4% of their mean size), by 0.009 eV or less in HSE06-D3(BJ) and RPBE (under 1%), and by 0.031 eV in rev-vdW-DF2 (3%). In the 38 quickest of 64 cases that were repeated whole, r²SCAN+rVV10's values differed by a median 0.013 eV (1%). But three of those searches ended with another path or site, and had values up to fourfold, or 1.5 eV, apart. RPBE has no dispersion term, so can put a state that dispersion binds, as it does a large adsorbed molecule, far too high. The methods' agreement is therefore also counted without it. A value “on a cluster” is a hybrid's on the slab, corrected to the named method on a cluster that is cut from it, and so isn't independent of that hybrid's."}, {"for": ["amorphous InGaZnO₄ with 6.9 OH per nm²", "hydroxylated monoclinic HfO₂(-111), with 2.3 terminal OH and 2.3 bridging OH per nm²", "hydroxylated α-Al₂O₃(0001), with 15.3 bridging OH per nm²"], "about": "Plane-wave PAW DFT on slabs in VASP 6.6.1, with no zero-point terms. A learned potential proposed the structures, r²SCAN+rVV10 converged them, and any other method is a single point on those. This sort of step missed our check against measurements. Against 4 measured apparent activation energies, of silanes with silica's OH and of water with Al–CH₃, with zero-point terms added, r²SCAN+rVV10 was off by 0.27 eV on average (31% of their mean size), and too low in 2. On the same structures the error was 0.26 eV (30%) in HSE06-D3(BJ), 0.28 eV (33%) in rev-vdW-DF2, 0.48 eV (56%) in RPBE. Of 5 differences over 0.3 eV between those cases, r²SCAN+rVV10 had the right sign in 3, and was off by 0.45 eV (55%) on average. One reference was measured in supercritical CO₂, and one is our slope through two measured rates. No barrier of a metal precursor, or on a nitride, was checked. As a rough test of energies, one molecule's ligand exchanges in r²SCAN+rVV10 released this share of a whole cycle's measured heat, which includes the film's condensation: 72% for Al₂O₃. These checks, and any counts of repeated searches, are from calculations in our DFT code, another code. On our DFT code's structures for 81 cases, VASP's barriers and energies differed from that code's by a mean 0.016 eV in r²SCAN+rVV10 (1.4% of their mean size), by 0.009 eV or less in HSE06-D3(BJ) and RPBE (under 1%), and by 0.031 eV in rev-vdW-DF2 (3%). In the 38 quickest of 64 cases that were repeated whole, r²SCAN+rVV10's values differed by a median 0.013 eV (1%). But three of those searches ended with another path or site, and had values up to fourfold, or 1.5 eV, apart. RPBE has no dispersion term, so can put a state that dispersion binds, as it does a large adsorbed molecule, far too high. The methods' agreement is therefore also counted without it."}, {"for": ["α-cristobalite SiO₂(101) with 4.9 single silanols per nm²", "β-Si₃N₄(0001) with 6.0 NH₂ and 6.0 NH per nm²"], "about": "Plane-wave PAW DFT on slabs in VASP 6.6.1, with no zero-point terms. A learned potential proposed the structures, r²SCAN+rVV10 converged them, and any other method is a single point on those. This sort of step missed our check against measurements. Against 4 measured apparent activation energies, of silanes with silica's OH and of water with Al–CH₃, with zero-point terms added, r²SCAN+rVV10 was off by 0.27 eV on average (31% of their mean size), and too low in 2. On the same structures the error was 0.26 eV (30%) in HSE06-D3(BJ), 0.28 eV (33%) in rev-vdW-DF2, 0.48 eV (56%) in RPBE. Of 5 differences over 0.3 eV between those cases, r²SCAN+rVV10 had the right sign in 3, and was off by 0.45 eV (55%) on average. One reference was measured in supercritical CO₂, and one is our slope through two measured rates. No barrier of a metal precursor, or on a nitride, was checked. As a rough test of energies, one molecule's ligand exchanges in r²SCAN+rVV10 released this share of a whole cycle's measured heat, which includes the film's condensation: 72% for Al₂O₃. These checks, and any counts of repeated searches, are from calculations in our DFT code, another code. On our DFT code's structures for 81 cases, VASP's barriers and energies differed from that code's by a mean 0.016 eV in r²SCAN+rVV10 (1.4% of their mean size), by 0.009 eV or less in HSE06-D3(BJ) and RPBE (under 1%), and by 0.031 eV in rev-vdW-DF2 (3%). In the 38 quickest of 64 cases that were repeated whole, r²SCAN+rVV10's values differed by a median 0.013 eV (1%). But three of those searches ended with another path or site, and had values up to fourfold, or 1.5 eV, apart. RPBE has no dispersion term, so can put a state that dispersion binds, as it does a large adsorbed molecule, far too high. The methods' agreement is therefore also counted without it. A value “on a cluster” is a hybrid's on the slab, corrected to the named method on a cluster that is cut from it, and so isn't independent of that hybrid's."}], "members": [{"member": "Si(100)-(2×1), with one H on each dimer atom", "r²SCAN+rVV10": -0.4, "CCSD(T) on a cluster": -0.46, "HSE06-D3(BJ)": -0.48, "rev-vdW-DF2": -0.35, "RPBE": 0.37, "ωB97M-V on a cluster": -0.44}, {"member": "amorphous InGaZnO₄ with 6.9 OH per nm²", "note": "It lies at whichever site of one amorphous patch its own search chose, so a difference from another member can be that of their sites.", "r²SCAN+rVV10": -1.03, "HSE06-D3(BJ)": -0.97, "rev-vdW-DF2": -0.73, "RPBE": 0.26}, {"member": "hydroxylated monoclinic HfO₂(-111), with 2.3 terminal OH and 2.3 bridging OH per nm²", "note": "In its adsorbed state a bond of the surface's own has already changed.", "r²SCAN+rVV10": -1.38, "HSE06-D3(BJ)": -1.45, "rev-vdW-DF2": -0.9, "RPBE": 0.34}, {"member": "hydroxylated α-Al₂O₃(0001), with 15.3 bridging OH per nm²", "r²SCAN+rVV10": -0.77, "HSE06-D3(BJ)": -0.8, "rev-vdW-DF2": -0.54, "RPBE": 0.35}, {"member": "α-cristobalite SiO₂(101) with 4.9 single silanols per nm²", "r²SCAN+rVV10": -0.58, "CCSD(T) on a cluster": -0.61, "HSE06-D3(BJ)": -0.54, "rev-vdW-DF2": -0.39, "RPBE": 0.2, "ωB97M-V on a cluster": -0.56}, {"member": "β-Si₃N₄(0001) with 6.0 NH₂ and 6.0 NH per nm²", "r²SCAN+rVV10": -0.6, "CCSD(T) on a cluster": -0.69, "HSE06-D3(BJ)": -0.64, "rev-vdW-DF2": -0.42, "RPBE": 0.21, "ωB97M-V on a cluster": -0.61}], "agreement": {"margin": 0.03, "all methods but CCSD(T) on a cluster and RPBE and ωB97M-V on a cluster": {"on_each_member's_sign": {"agree": 6, "disagree": 0}, "on_each_pair's_order": {"agree": 14, "disagree": 0, "too_close_to_tell": 1}}, "all methods": {"on_each_member's_sign": {"agree": 0, "disagree": 6}, "on_each_pair's_order": {"agree": 4, "disagree": 7, "too_close_to_tell": 4}}, "HSE06-D3(BJ) against r²SCAN+rVV10": {"on_each_member's_sign": {"agree": 6, "disagree": 0}, "on_each_pair's_order": {"agree": 14, "disagree": 0, "too_close_to_tell": 1}, "mean_difference": -0.02, "mean_absolute_difference_as_percent_of_the_mean_size": 6.7, "mean_absolute_difference_in_changes_between_members_as_percent_of_their_mean_size": 16.2}, "rev-vdW-DF2 against r²SCAN+rVV10": {"on_each_member's_sign": {"agree": 6, "disagree": 0}, "on_each_pair's_order": {"agree": 14, "disagree": 0, "too_close_to_tell": 1}, "mean_difference": 0.238, "mean_absolute_difference_as_percent_of_the_mean_size": 30.0, "mean_absolute_difference_in_changes_between_members_as_percent_of_their_mean_size": 39.7}, "RPBE against r²SCAN+rVV10": {"on_each_member's_sign": {"agree": 0, "disagree": 6}, "on_each_pair's_order": {"agree": 4, "disagree": 7, "too_close_to_tell": 4}, "mean_difference": 1.08, "mean_absolute_difference_as_percent_of_the_mean_size": 136.3, "mean_absolute_difference_in_changes_between_members_as_percent_of_their_mean_size": 102.6}, "CCSD(T) on a cluster against r²SCAN+rVV10": {"on_each_member's_sign": {"agree": 3, "disagree": 0}, "on_each_pair's_order": {"agree": 2, "disagree": 0, "too_close_to_tell": 1}, "mean_difference": -0.06, "mean_absolute_difference_as_percent_of_the_mean_size": 11.4, "mean_absolute_difference_in_changes_between_members_as_percent_of_their_mean_size": 30.0}, "ωB97M-V on a cluster against r²SCAN+rVV10": {"on_each_member's_sign": {"agree": 3, "disagree": 0}, "on_each_pair's_order": {"agree": 2, "disagree": 0, "too_close_to_tell": 1}, "mean_difference": -0.01, "mean_absolute_difference_as_percent_of_the_mean_size": 4.4, "mean_absolute_difference_in_changes_between_members_as_percent_of_their_mean_size": 30.0}}}, {"quantity": "the reaction energy, in eV", "methods_and_checks": [{"for": ["Si(100)-(2×1), with one H on each dimer atom"], "about": "Plane-wave PAW DFT on slabs in VASP 6.6.1, with no zero-point terms. A learned potential proposed the structures, r²SCAN+rVV10 converged them, and any other method is a single point on those. This sort of step hasn't been checked against measurements. Where 17 of our saddles' energies from the gas were set against experiments, mostly for small molecules on silicon and metals, r²SCAN+rVV10 was off by 0.38 eV on average (70% of their mean size), and too low in 16. On the same structures the error was 0.30 eV (55%) in rev-vdW-DF2, 0.28 eV (51%) in RPBE. These checks, and any counts of repeated searches, are from calculations in our DFT code, another code. On our DFT code's structures for 81 cases, VASP's barriers and energies differed from that code's by a mean 0.016 eV in r²SCAN+rVV10 (1.4% of their mean size), by 0.009 eV or less in HSE06-D3(BJ) and RPBE (under 1%), and by 0.031 eV in rev-vdW-DF2 (3%). In the 38 quickest of 64 cases that were repeated whole, r²SCAN+rVV10's values differed by a median 0.013 eV (1%). But three of those searches ended with another path or site, and had values up to fourfold, or 1.5 eV, apart. RPBE has no dispersion term, so can put a state that dispersion binds, as it does a large adsorbed molecule, far too high. The methods' agreement is therefore also counted without it. A value “on a cluster” is a hybrid's on the slab, corrected to the named method on a cluster that is cut from it, and so isn't independent of that hybrid's."}, {"for": ["amorphous InGaZnO₄ with 6.9 OH per nm²", "hydroxylated monoclinic HfO₂(-111), with 2.3 terminal OH and 2.3 bridging OH per nm²", "hydroxylated α-Al₂O₃(0001), with 15.3 bridging OH per nm²"], "about": "Plane-wave PAW DFT on slabs in VASP 6.6.1, with no zero-point terms. A learned potential proposed the structures, r²SCAN+rVV10 converged them, and any other method is a single point on those. This sort of step missed our check against measurements. Against 4 measured apparent activation energies, of silanes with silica's OH and of water with Al–CH₃, with zero-point terms added, r²SCAN+rVV10 was off by 0.27 eV on average (31% of their mean size), and too low in 2. On the same structures the error was 0.26 eV (30%) in HSE06-D3(BJ), 0.28 eV (33%) in rev-vdW-DF2, 0.48 eV (56%) in RPBE. Of 5 differences over 0.3 eV between those cases, r²SCAN+rVV10 had the right sign in 3, and was off by 0.45 eV (55%) on average. One reference was measured in supercritical CO₂, and one is our slope through two measured rates. No barrier of a metal precursor, or on a nitride, was checked. As a rough test of energies, one molecule's ligand exchanges in r²SCAN+rVV10 released this share of a whole cycle's measured heat, which includes the film's condensation: 72% for Al₂O₃. These checks, and any counts of repeated searches, are from calculations in our DFT code, another code. On our DFT code's structures for 81 cases, VASP's barriers and energies differed from that code's by a mean 0.016 eV in r²SCAN+rVV10 (1.4% of their mean size), by 0.009 eV or less in HSE06-D3(BJ) and RPBE (under 1%), and by 0.031 eV in rev-vdW-DF2 (3%). In the 38 quickest of 64 cases that were repeated whole, r²SCAN+rVV10's values differed by a median 0.013 eV (1%). But three of those searches ended with another path or site, and had values up to fourfold, or 1.5 eV, apart. RPBE has no dispersion term, so can put a state that dispersion binds, as it does a large adsorbed molecule, far too high. The methods' agreement is therefore also counted without it."}, {"for": ["α-cristobalite SiO₂(101) with 4.9 single silanols per nm²", "β-Si₃N₄(0001) with 6.0 NH₂ and 6.0 NH per nm²"], "about": "Plane-wave PAW DFT on slabs in VASP 6.6.1, with no zero-point terms. A learned potential proposed the structures, r²SCAN+rVV10 converged them, and any other method is a single point on those. This sort of step missed our check against measurements. Against 4 measured apparent activation energies, of silanes with silica's OH and of water with Al–CH₃, with zero-point terms added, r²SCAN+rVV10 was off by 0.27 eV on average (31% of their mean size), and too low in 2. On the same structures the error was 0.26 eV (30%) in HSE06-D3(BJ), 0.28 eV (33%) in rev-vdW-DF2, 0.48 eV (56%) in RPBE. Of 5 differences over 0.3 eV between those cases, r²SCAN+rVV10 had the right sign in 3, and was off by 0.45 eV (55%) on average. One reference was measured in supercritical CO₂, and one is our slope through two measured rates. No barrier of a metal precursor, or on a nitride, was checked. As a rough test of energies, one molecule's ligand exchanges in r²SCAN+rVV10 released this share of a whole cycle's measured heat, which includes the film's condensation: 72% for Al₂O₃. These checks, and any counts of repeated searches, are from calculations in our DFT code, another code. On our DFT code's structures for 81 cases, VASP's barriers and energies differed from that code's by a mean 0.016 eV in r²SCAN+rVV10 (1.4% of their mean size), by 0.009 eV or less in HSE06-D3(BJ) and RPBE (under 1%), and by 0.031 eV in rev-vdW-DF2 (3%). In the 38 quickest of 64 cases that were repeated whole, r²SCAN+rVV10's values differed by a median 0.013 eV (1%). But three of those searches ended with another path or site, and had values up to fourfold, or 1.5 eV, apart. RPBE has no dispersion term, so can put a state that dispersion binds, as it does a large adsorbed molecule, far too high. The methods' agreement is therefore also counted without it. A value “on a cluster” is a hybrid's on the slab, corrected to the named method on a cluster that is cut from it, and so isn't independent of that hybrid's."}], "members": [{"member": "Si(100)-(2×1), with one H on each dimer atom", "r²SCAN+rVV10": -0.91, "CCSD(T) on a cluster": -0.92, "HSE06-D3(BJ)": -1.02, "rev-vdW-DF2": -0.88, "RPBE": -0.76, "ωB97M-V on a cluster": -0.9}, {"member": "amorphous InGaZnO₄ with 6.9 OH per nm²", "note": "It lies at whichever site of one amorphous patch its own search chose, so a difference from another member can be that of their sites.", "r²SCAN+rVV10": -1.49, "HSE06-D3(BJ)": -1.44, "rev-vdW-DF2": -1.34, "RPBE": -1.09}, {"member": "hydroxylated monoclinic HfO₂(-111), with 2.3 terminal OH and 2.3 bridging OH per nm²", "r²SCAN+rVV10": -1.57, "HSE06-D3(BJ)": -1.49, "rev-vdW-DF2": -1.23, "RPBE": -0.48}, {"member": "hydroxylated α-Al₂O₃(0001), with 15.3 bridging OH per nm²", "r²SCAN+rVV10": -1.42, "HSE06-D3(BJ)": -1.42, "rev-vdW-DF2": -1.23, "RPBE": -0.77}, {"member": "α-cristobalite SiO₂(101) with 4.9 single silanols per nm²", "r²SCAN+rVV10": -1.36, "CCSD(T) on a cluster": -1.4, "HSE06-D3(BJ)": -1.28, "rev-vdW-DF2": -1.17, "RPBE": -0.79, "ωB97M-V on a cluster": -1.33}, {"member": "β-Si₃N₄(0001) with 6.0 NH₂ and 6.0 NH per nm²", "note": "In RPBE another of its products lies lower.", "r²SCAN+rVV10": -1.08, "HSE06-D3(BJ)": -1.09, "rev-vdW-DF2": -0.82, "RPBE": -0.19}], "agreement": {"margin": 0.03, "all methods but CCSD(T) on a cluster and RPBE and ωB97M-V on a cluster": {"on_each_member's_sign": {"agree": 6, "disagree": 0}, "on_each_pair's_order": {"agree": 11, "disagree": 2, "too_close_to_tell": 2}}, "all methods": {"on_each_member's_sign": {"agree": 6, "disagree": 0}, "on_each_pair's_order": {"agree": 6, "disagree": 5, "too_close_to_tell": 4}}, "HSE06-D3(BJ) against r²SCAN+rVV10": {"on_each_member's_sign": {"agree": 6, "disagree": 0}, "on_each_pair's_order": {"agree": 14, "disagree": 0, "too_close_to_tell": 1}, "mean_difference": 0.015, "mean_absolute_difference_as_percent_of_the_mean_size": 4.2, "mean_absolute_difference_in_changes_between_members_as_percent_of_their_mean_size": 27.7}, "rev-vdW-DF2 against r²SCAN+rVV10": {"on_each_member's_sign": {"agree": 6, "disagree": 0}, "on_each_pair's_order": {"agree": 12, "disagree": 2, "too_close_to_tell": 1}, "mean_difference": 0.193, "mean_absolute_difference_as_percent_of_the_mean_size": 14.8, "mean_absolute_difference_in_changes_between_members_as_percent_of_their_mean_size": 41.0}, "RPBE against r²SCAN+rVV10": {"on_each_member's_sign": {"agree": 6, "disagree": 0}, "on_each_pair's_order": {"agree": 7, "disagree": 5, "too_close_to_tell": 3}, "mean_difference": 0.625, "mean_absolute_difference_as_percent_of_the_mean_size": 47.9, "mean_absolute_difference_in_changes_between_members_as_percent_of_their_mean_size": 136.2}, "CCSD(T) on a cluster against r²SCAN+rVV10": {"on_each_member's_sign": {"agree": 2, "disagree": 0}, "on_each_pair's_order": {"agree": 1, "disagree": 0}, "mean_difference": -0.025, "mean_absolute_difference_as_percent_of_the_mean_size": 2.2, "mean_absolute_difference_in_changes_between_members_as_percent_of_their_mean_size": 6.7}, "ωB97M-V on a cluster against r²SCAN+rVV10": {"on_each_member's_sign": {"agree": 2, "disagree": 0}, "on_each_pair's_order": {"agree": 1, "disagree": 0}, "mean_difference": 0.02, "mean_absolute_difference_as_percent_of_the_mean_size": 1.8, "mean_absolute_difference_in_changes_between_members_as_percent_of_their_mean_size": 4.4}}}]}